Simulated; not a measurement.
{"formula": "MnSe2Br", "space_group": "C2/m", "property": "relaxed structure and formation energy", "method": {"name": "r²SCAN+rVV10", "program": "dft", "known_error": "On layered crystals in our tests, it missed measured formation enthalpies by 0.08 eV per atom and volumes by 1.9% on average. Its competing phases and elements may have used any of our builds. Put on one zero, their energies agreed within 0.13 meV per atom in nine of ten, but about one magnetic run in fifty ended in another state."}, "notes": ["The hull is built from a list of measured and predicted phases of these elements, in the same method. Most of those were relaxed by a learned potential and then loosely by DFT, which in a few left the potential's cell as it was.", "In our tests the cohesive energies of 22 transition metals missed by 0.4 eV per atom on average, and a compound carries its elements' errors in proportion.", "The states at the Fermi level are averaged over about 0.1 eV.", "A label such as Se1 counts that element's sites, in the structure's order.", "Our list of phases has no other structure of this formula, so none was compared.", "Without a U, r²SCAN+rVV10 can turn an insulating sulfide or selenide with moments into a metal, as r²SCAN did GaV₄S₈ in our tests, though most such metals had no gap in HSE06 either.", "r²SCAN+rVV10 can give a metal moments that are too large, or that the real one lacks, and can choose the wrong order."], "caution": "Some of these results are doubtful; see the notes after them.", "structure": {"cell": {"a": 13.082, "b": 3.604, "c": 9.864, "beta": 126.13}, "sites": [["Mn", "4i", 0.2358, 0, 0.1459], ["Se", "4i", 0.1275, 0, 0.8417], ["Se", "4i", 0.4058, 0, 0.8611], ["Br", "4i", 0.3407, 0, 0.4389]], "relaxed_in": "r²SCAN+rVV10", "before_relaxation": {"source": "a calculated one from the Open Quantum Materials Database", "space_group": "P-1", "cell": {"a": 3.649, "b": 6.614, "c": 9.837, "alpha": 81.26, "beta": 80.36, "gamma": 74}, "sites": [["Mn", "2i", 0.2177, 0.1769, 0.3756], ["Se", "2i", 0.1488, 0.0872, 0.628], ["Se", "2i", 0.4249, 0.544, 0.6175], ["Br", "2i", 0.2839, 0.2644, 0.1322]]}}, "values": {"formation_energy_eV_per_atom": -0.618, "energy_above_hull_meV_per_atom": 97, "cohesive_energy_eV_per_atom": 3.2, "band_gap_eV": 0.0, "states_at_fermi_level_per_eV_per_atom": 0.21, "unenhanced_sommerfeld_coefficient_mJ_per_K2_per_mol_of_atoms": 0.5, "density_g_per_cm3": 5.18, "volume_Å3_per_atom": 23.48, "magnetic_order": "ferromagnetic", "kind_of_order_is_decided_in_this_method": false, "net_moment_μB_per_formula_unit": 3.01, "dimensions_of_bonding": 2, "is_polar": false, "nearest_neighbours_Å": {"Mn–Br": 2.36, "Se–Se": 2.37, "Mn–Se": 2.45}, "neighbours": {"Mn": "1 Br at 2.36 Å and 5 Se (1 at 2.45, 2 at 2.49 and 2 at 2.56 Å) [MnBrSe₅ octahedron, angles 86 to 95°]", "Se1": "3 Mn (1 at 2.45 and 2 at 2.49 Å)", "Se2": "1 Se at 2.37 Å and 2 Mn at 2.56 Å", "Br": "1 Mn at 2.36 Å"}, "shortest_distances_of_other_pairs_Å": {"Mn–Mn": 3.6}, "lowest_mixture_of_other_formulas": [{"formula": "MnBr2", "space_group": "P-3m1", "share_of_atoms": 0.375, "formation_energy_eV_per_atom": -1.219, "structure_is_from": "the Materials Project"}, {"formula": "MnSe2", "space_group": "P-3m1", "share_of_atoms": 0.375, "formation_energy_eV_per_atom": -0.685, "structure_is_by_analogy": true}, {"formula": "Se", "share_of_atoms": 0.25}], "energy_above_that_mixture_meV_per_atom": 97}, "notes_on_the_results": {"notes": ["DFT reaches this structure both by itself and after a learned potential has taken the relaxation's first steps. No distortion of lower symmetry was looked for, except any that an order of spins or orbitals brings, so the crystal may be unstable against one.", "The crystal's relaxation began in space group P-1 with 8 atoms in the primitive cell, and ended within 0.03 Å of the higher symmetry of space group C2/m.", "Through its 5 Se and 1 Br, Mn shares edges with 4 Mn.", "The strongest bonds, judged by their lengths, form layers, and the shortest contact between those is Br–Br at 3.59 Å.", "The formation energy is relative to antiferromagnetic δ-Mn (lower in r²SCAN+rVV10 than its usual form), trigonal Se and solid Br₂.", "The MnSe₂ in the mixture lies 50 meV per atom below a measured form, which is in space group Pa-3 (COD 1010097).", "The magnetic order is undecided, since the lowest states are too close to rank with confidence.", "The gap depends on the order: in r²SCAN+rVV10 and on the same k-points, another state, with opposed spins and no net moment, has a gap of 0.37 eV.", "It has no gap, as the valence and conduction bands overlap, by at least 0.41 eV."]}, "run_times": {"relaxation_and_ground_state": ["The learned potential PET-OMat, first guess at the structure, which DFT may not use (8 atoms): 14 s on 4 vCPUs (AMD EPYC).", "r²SCAN+rVV10 single point, 2 runs (8 atoms, 42 k-points, spin-polarised): 25 to 26 s each on 4 vCPUs (Intel Xeon).", "r²SCAN+rVV10 single point, 25 runs (spin-polarised, light settings): from 13 s (8 atoms, 216 k-points) to 79 s (32 atoms, 80 k-points) on 16 vCPUs (Intel Xeon), summing to 11 min.", "r²SCAN+rVV10 relaxation, 8 runs (spin-polarised): from 11 s (8 atoms, 80 k-points, 7 steps) to 77 s (8 atoms, 528 k-points, 6 steps) on 16 vCPUs, summing to 5.9 min.", "r²SCAN+rVV10 single point with band energies, 4 runs (8 atoms, 528 k-points, spin-polarised): from 41 s (bands at 30 k-points) to 67 s (bands at 610 k-points) on 16 vCPUs (Intel Xeon), summing to 3.4 min.", "Together these used 5.4 vCPU-hours."]}}